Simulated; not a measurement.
{"formula": "SrYPd4In2", "space_group": "P-6m2", "property": "surface energy and work function", "of": {"face": "(0 0 0 1)", "termination": "half a plane of Sr, with Pd at 1.88 Å beneath it as cut"}, "method": {"name": "r²SCAN on a slab", "program": "dft", "known_error": "In our r²SCAN tests, work functions were 0.2 eV too low on average and up to 0.7 (37 faces of 16 crystals), and five elements' mean surface energies within 21% of measurement; compounds' are untested."}, "notes": ["The surface stress is rough: in our test on one face of a metal, it went from 0.8 to 1.9 N/m with the mesh and the thickness.", "The cut leaves half of one plane on each side, and a face that ends in a whole plane can have very different values.", "The cut breaks 21.8 Sr–Pd (3.26 Å) and 16.4 Sr–In (3.65 Å) bonds per nm², for the two new faces together.", "The slab is bare and stoichiometric. A learned potential (PET-OMat) chose its cut and starting positions, from which r²SCAN relaxed it. A reconstruction may have been missed, and no other thickness was tried."], "structure": {"cell": {"a": 4.601, "c": 9.477}, "sites": [["Sr", "1a", 0, 0, 0], ["Y", "1d", "1/3", "2/3", 0.5], ["Pd", "2g", 0, 0, 0.3442], ["Pd", "2h", "1/3", "2/3", 0.1986], ["In", "2i", "2/3", "1/3", 0.2643]], "relaxed_in": "r²SCAN", "starting_structure": "a calculated one from the Open Quantum Materials Database", "slab": {"atoms": 32, "thickness_A": 19.0, "surface_cell": {"a": 4.6, "b": 7.97, "gamma": 90.0}}}, "values": {"surface_energy_J_per_m2": 0.88, "work_function_eV": 2.29, "tensile_surface_stress_averaged_over_directions_N_per_m": 0.5, "outer_atoms_move_out_from_slab_middle_A": {"Sr": -0.21}}, "ground_state": {"method": "r²SCAN", "program": "dft", "energy_above_hull_meV_per_atom": 21, "magnetic_order": "none"}, "notes_on_the_results": {"notes": ["Another cut of this face gives 0.8 J/m², as the mean of its two sides."]}, "run_times": {"this_property": ["The learned potential PET-OMat, first guess at the structure, which DFT may not use (8 atoms): 7 s on 4 vCPUs (AMD EPYC).", "The learned potential PET-OMat, screening and relaxations of candidate slabs, 3 runs (at most 112 atoms): from 60 s (1 face) to 5.2 min (12 faces) on 16 vCPUs, summing to 7.2 min.", "r²SCAN relaxation in a fixed cell, 6 runs (cell with vacuum): from 9 s (16 atoms, 64 k-points, 4 steps) to 5.0 min (48 atoms, 16 k-points, 5 steps) on 16 vCPUs, summing to 11 min.", "r²SCAN single point, 8 runs: from 20 s (16 atoms, 144 k-points, cell with vacuum) to 2.9 min (48 atoms, 36 k-points, cell with vacuum) on 16 vCPUs, summing to 13 min.", "r²SCAN single point, 3 runs (8 atoms): from 39 s (1,008 k-points) to 5.2 min (1,296 k-points) on 4 vCPUs (Intel Xeon), summing to 9.0 min.", "Together these used 8.9 vCPU-hours.", "These runs were for 6 cuts of its faces together."]}}